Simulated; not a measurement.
{"formula": "WSe2", "space_group": "P6_3/mmc", "property": "the optical frequencies, with the atoms that move in each", "method": {"name": "lattice dynamics at Γ, starting from the crystal as relaxed in MS2", "program": "VASP 6.6.1", "run_in": "MS2", "as_run": ["VASP calculated the vibrations at Γ from displacements in MS2, for the relaxed crystal."], "in_general": "The harmonic frequencies at the zone centre of the primitive cell are calculated in the ground state's own method and magnetic order, for a metal or an insulator. They leave out the longitudinal shift, anharmonicity and the rest of the zone, so they can't show that a crystal is stable. Against 15 or more crystals' measurements, r²SCAN's and HSE06's highest frequency was typically 2 or 3% off, more if soft. Our DFT code gives the force constants, or VASP the forces on displaced atoms, from which our own scripts take them. The scripts impose the crystal's symmetry and the acoustic sum rule, and find the modes."}, "notes": ["VASP calculated the vibrations at Γ from displacements in MS2, for the relaxed crystal."], "caution": "Some of these results are doubtful; see the notes after them.", "structure": {"cell": {"a": 3.279, "c": 13.979}, "sites": [["W", "2c", "1/3", "2/3", 0.25], ["Se", "4f", "1/3", "2/3", 0.6308]], "relaxed_in": "MS2", "starting_structure": "a measured one from the Crystallography Open Database"}, "values": {"lowest_optical_vibration_at_Γ_in_cm⁻¹": 13, "highest_vibration_at_Γ_without_the_longitudinal_shift_in_cm⁻¹": 314}, "notes_on_the_results": {"notes": ["Optical vibrations at Γ in cm⁻¹, each with the element that has the largest share of its kinetic energy: 13 (×2, 54% W), 17 (54% W), 176 (×2, 100% Se), 177 (×2, 100% Se), 250 (×2, 54% Se), 251 (×2, 54% Se), 252 (100% Se), 252 (100% Se), 313 (54% Se), 314 (54% Se). In a polar crystal these are the transverse frequencies.", "The lowest frequency is too near zero to tell whether the crystal would distort, since for such a vibration a real one under 20 cm⁻¹ can't be told from an imaginary one.", "Each element's frequency in cm⁻¹, if one of its atoms moved in every primitive cell, all in step, with the other atoms held, as a root mean square over sites and directions: W 186 and Se 203. That leaves out the forces between an atom and its own copies, the nearest 3.3 Å away, so an atom that moved alone could be far faster. The root mean square of all the frequencies at Γ, with the three acoustic ones as zero, is 197 cm⁻¹."], "on_the_method": {"caveats": ["The lowest frequency is too near zero to tell whether the crystal would distort, since for such a vibration a real one under 20 cm⁻¹ can't be told from an imaginary one."]}}, "run_times": {"this_calculation": ["VASP, MS2 forces in one displaced cell for Γ phonons, 4 runs (6 atoms, 128 k-points): 45 s to 1.7 min each on 16 vCPUs, summing to 5.2 min."]}}